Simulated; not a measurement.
{"formula": "AgGa5Se4S4", "space_group": "P-42m", "property": "Seebeck coefficient against doping and temperature", "of": {"carriers": "holes"}, "method": {"name": "Boltzmann equation at a constant relaxation time, on HSE06's bands with spin–orbit coupling, as our own script fitted them to its levels and r²SCAN's", "program": "The DFT code and BoltzTraP2 26.3.1", "known_error": "In our tests on 16 doped crystals with gaps under 1 eV in r²SCAN, it missed 66 measured coefficients by 20 μV/K in the median, and nine in ten by under 70. Our checks add no k-points between the lines that a note describes, so a value can occasionally be off by several times what they show, above all where many bands cross near an edge, as in a supercell."}, "notes": ["Each mass is that of one parabolic band with as many holes and the same conductivity or Seebeck coefficient.", "While one sign of carrier conducts, the coefficient depends on how the relaxation time changes with energy, and not on its length. The second set of values has scattering in proportion to the density of states, which in doped crystals missed measurements by more, nearly always falling short, and sometimes had the wrong sign.", "The highest power factor is sought among the dopings of 10¹⁷ to 10²¹ per cm³ that give the coefficient the carriers' own sign, and leave the Fermi level within 0.5 eV of the gap.", "Doping only moves the Fermi level in the static crystal's bands, which is crude at 10²¹ per cm³. Phonon drag and polarons are left out, and whether the crystal can be so doped or so heated isn't calculated.", "The remaining notes are on the crystal's structure and ground state.", "r²SCAN puts Cu's and Ag's filled d levels too high, so such a compound's gap is typically 0.6 to 1.1 eV too narrow, and can close."], "caution": "Some of these results are doubtful; see the notes after them.", "structure": {"cell": {"a": 5.365, "c": 11.431}, "sites": [["Ag", "1a", 0, 0, 0], ["Ga", "1b", 0.5, 0.5, 0.5], ["Ga", "4m", 0, 0.5, 0.2694], ["Se", "4n", 0.2672, 0.2672, 0.146], ["S", "4n", 0.243, 0.243, 0.606]], "relaxed_in": "r²SCAN", "starting_structure": "a calculated one, made by putting other elements into a structure from the Materials Project or the Crystallography Open Database and relaxing it with the learned potential PET-OMat"}, "values": {"net_doping_per_cm3": [1e+18, 1e+19, 1e+20, 1e+21], "seebeck_coefficient_microvolt_per_K": {"300 K": [619, 421, 223, 51], "600 K": [680, 481, 283, 96], "900 K": [716, 518, 320, 129]}, "seebeck_coefficient_with_scattering_by_density_of_states_microvolt_per_K": {"300 K": [613, 415, 219, 44], "600 K": [670, 472, 273, 78], "900 K": [696, 503, 305, 109]}, "seebeck_coefficient_by_axis_microvolt_per_K": {"a": {"300 K": [619, 421, 223, 51], "600 K": [680, 481, 283, 96], "900 K": [717, 518, 320, 128]}, "c": {"300 K": [null, null, null, null], "600 K": [null, null, null, null], "900 K": [null, null, null, null]}}, "conductivity_over_relaxation_time_1e18_per_ohm_m_s": {"300 K": [0.033, 0.33, 3.3, 31], "600 K": [0.032, 0.32, 3.2, 31], "900 K": [0.031, 0.31, 3.1, 29]}, "conductivity_over_relaxation_time_by_axis_1e18_per_ohm_m_s": {"a": {"300 K": [0.049, 0.49, 4.9, 47], "600 K": [0.048, 0.48, 4.8, 46], "900 K": [0.046, 0.46, 4.6, 44]}, "c": {"300 K": [null, null, null, null], "600 K": [null, null, null, null], "900 K": [null, null, null, null]}}, "undoped_seebeck_coefficient_microvolt_per_K": {"900 K": -441}, "undoped_seebeck_coefficient_with_scattering_by_density_of_states_microvolt_per_K": {"900 K": -801}, "undoped_seebeck_coefficient_by_axis_microvolt_per_K": {"a": {"900 K": -295}, "c": {"900 K": -900}}, "undoped_conductivity_over_relaxation_time_1e18_per_ohm_m_s": {"900 K": 0.00083}, "undoped_conductivity_over_relaxation_time_by_axis_1e18_per_ohm_m_s": {"a": {"900 K": 0.00095}, "c": {"900 K": 0.0006}}, "undoped_carriers_of_each_sign_per_cm3": {"900 K": 6100000000000000.0}, "fermi_level_below_the_valence_band_top_eV": {"300 K": [-0.13, -0.07, 0.0, 0.15], "600 K": [-0.3, -0.18, -0.05, 0.14], "900 K": [-0.48, -0.3, -0.12, 0.12]}, "conductivity_mass_in_electron_masses": {"300 K": [0.86, 0.86, 0.86, 0.9], "600 K": [0.88, 0.88, 0.88, 0.92], "900 K": [0.91, 0.91, 0.91, 0.96]}, "seebeck_mass_in_electron_masses": {"300 K": [2.6, 2.6, 2.5, 1.7], "600 K": [2.1, 2.1, 2.1, 1.7], "900 K": [1.9, 1.9, 1.9, 1.6]}, "highest_power_factor_over_relaxation_time_1e10_W_per_m_K2_s": {"300 K": 18, "600 K": 35, "900 K": 52}, "doping_at_that_power_factor_per_cm3": {"300 K": 2e+20, "600 K": 4e+20, "900 K": 6e+20}, "seebeck_coefficient_at_that_power_factor_microvolt_per_K": {"300 K": 170, "600 K": 166, "900 K": 168}, "gap_of_these_bands_eV": 1.49}, "ground_state": {"method": "r²SCAN", "program": "dft", "energy_above_hull_meV_per_atom": 13, "magnetic_order": "none"}, "notes_on_the_results": {"notes": ["The bands are r²SCAN's, corrected by a fit to HSE06's own levels at 36 k-points. Near the edges the fit misses a point that is left out of it by about 2 meV, on average.", "The bands have a gap of 1.49 eV, against a gap of 0.94 eV in r²SCAN with spin–orbit coupling.", "Within 0.3 eV of their top, the valence bands have maxima at A (one valley, shared by 2 bands). Valleys with a barrier of under 15 meV between them count as one. Where two bands cross, the interpolation can make the crossing look like a valley.", "The sums count the calculated bands' states within 1.2 eV of the band edges, with BoltzTraP2's limit on the Fermi function's argument (fd._FD_XMAX) set to 60. For the second set, our script finds the mean squared velocity at each energy in bins of 0.005 meV, on up to eight randomly shifted k-meshes.", "BoltzTraP2 interpolated the bands from 652 k-points that symmetry leaves distinct, and misses further points near the edges by about 1 meV. The crystal's lattice planes lie up to 11.4 Å apart, so each k-point near a band edge was put on a line of 16 across the zone, at right angles to those planes. As a check, the sums were repeated with lines of half as many, and with a Fourier series that is smoother from one line to the next, each time with other random shifts. That changes the given tables of Seebeck coefficients and conductivities by 5% or less, with a coefficient's size taken as at least 86 μV/K and at most 500. Any that it changes by over 5%, or doesn't give, is null, as is an axis's coefficient wherever its conductivity is. So is any mass or power factor that rests on one, or itself changes by over 10%, or whose best doping isn't settled. The values along an axis are null wherever it conducts under 2% as well as the best, since the fit's errors of a few meV can exceed the bands' own dispersion along it.", "The undoped values hang on the gap, and the coefficient above all on the assumption that electrons and holes have the same relaxation time. At 900 K they hold only for a perfect crystal, since a real one's defects can outnumber so few carriers. At 300 and 600 K so few carriers cross the gap that they aren't given.", "The values without an axis are for grains of all orientations side by side. It can conduct under 5% as well along c as it does at best, so the coefficient there is of little use, and a few carriers of the other sign can set it."]}, "run_times": {"this_property": ["r²SCAN+SOC single point with band energies, 6 runs (14 atoms, 64 k-points): from 26 s (bands at 6 k-points) to 98 s (bands at 50 k-points) on 16 vCPUs (Intel Xeon), summing to 6.8 min.", "Gaussian-process model of a hybrid's correction to the bands, 3 runs: 2 s each on 4 vCPUs (Intel Xeon), summing to 6 s.", "HSE06+SOC single point with band energies, 4 runs (14 atoms, 18 k-points, light settings): from 3.1 min (bands at 9 k-points) to 3.7 min (bands at 6 k-points) on 32 vCPUs (Intel Xeon), summing to 13 min.", "r²SCAN+SOC single point with band energies, 5 runs (14 atoms, 64 k-points): from 82 s to 2.5 min (both of those: bands at 81 k-points) on 16 vCPUs (Intel Xeon), summing to 9.5 min.", "BoltzTraP2, band interpolation and Boltzmann transport, 3 runs (14 atoms, 10 bands): from 13 s (343 irreducible k-points) to 16 s (652 irreducible k-points) on 4 vCPUs (AMD EPYC), summing to 45 s.", "BoltzTraP2, band interpolation and search for valleys (14 atoms, 10 bands, 251 irreducible k-points): 4 s on 4 vCPUs (AMD EPYC).", "Together these used 11 vCPU-hours."]}}